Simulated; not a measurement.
{"formula": "YMnS3", "space_group": "Pnma", "property": "magnetic moments under pressure", "method": {"name": "r²SCAN, from cells of slightly less and more volume with the shape and atoms relaxed, at 0 K", "program": "dft", "known_error": "In our tests of r²SCAN on three strongly magnetic metals, the net moment's fall with pressure was within 12% of the measured one in two of them, but three times too small in YFe₂, and in 29 crystals whose d ln m/d ln V was 1 or more, another meta-GGA found no magnetic order in half, and typically differed by a factor of two in the rest."}, "notes": ["The remaining notes are on the crystal's structure and ground state.", "Without a U, r²SCAN can turn an insulating sulfide or selenide with moments into a metal, as r²SCAN did GaV₄S₈ in our tests, though most such metals had no gap in HSE06 either.", "r²SCAN can give a metal moments that are too large, or that the real one lacks, and can choose the wrong order."], "caution": "Some of these results are doubtful; see the notes after them.", "structure": {"cell": {"a": 7.717, "b": 3.794, "c": 12.698}, "sites": [["Y", "4c", 0.085, 0.25, 0.1686], ["Mn", "4c", 0.3463, 0.25, 0.9491], ["S", "4c", 0.2004, 0.25, 0.7881], ["S", "4c", 0.3465, 0.25, 0.5118], ["S", "4c", 0.4767, 0.25, 0.1138]], "relaxed_in": "r²SCAN", "starting_structure": "a calculated one from the Alexandria database"}, "values": {"log_moment_slope_with_log_volume": 0.3, "hydrostatic_bulk_modulus_GPa": 83.2}, "ground_state": {"method": "r²SCAN", "program": "dft", "energy_above_hull_meV_per_atom": 82, "magnetic_order": "antiferromagnetic", "kind_of_order_is_decided_in_this_method": false}, "notes_on_the_results": {"notes": ["With 2% less and more volume (steps of 0.02 in ln V), and the shape and atoms relaxed, in the same magnetic order, the pressure changes by +1.78 and −1.55 GPa, which is a bulk modulus of 83.2 GPa. Each 1% of volume changes a by 0.53%, b by 0.30% and c by 0.17%.", "The integral of the spin density's size, which is 0.86 μB per atom, changes by −0.61% when squeezed and by +0.58% when stretched, so d ln m/d ln V is 0.30.", "In this method a strain lowers the structure's energy, so it is mechanically unstable, and these results are for it with its symmetry kept.", "The remaining notes are on the crystal's structure and ground state.", "Another structure of this formula, one from Alexandria in space group Pnma too but with its atoms arranged differently, lies 67 meV per atom below the crystal.", "The magnetic order is undecided, since the lowest states are too close to rank with confidence.", "Against the structure on which the magnetic orders were first compared, the lowest one's relaxation shifts atoms by up to 0.05 Å."]}, "run_times": {"this_property": ["r²SCAN relaxation in a fixed cell, 8 runs (20 atoms, 240 k-points, spin-polarised): from 88 s (3 steps) to 3.2 min (5 steps) on 16 vCPUs (Intel Xeon), summing to 19 min."]}}